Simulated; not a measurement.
{"formula": "LaY2ZrO", "space_group": "P4/mmm", "property": "relaxed structure and formation energy", "method": {"name": "r²SCAN", "program": "dft", "known_error": "On compounds other than oxides and halides in our tests, it missed measured formation enthalpies by 0.06 eV per atom and volumes by 1.6% on average. Its competing phases and elements may have used any of our builds. Put on one zero, their energies agreed within 0.13 meV per atom in nine of ten, but about one magnetic run in fifty ended in another state."}, "notes": ["A learned potential took the relaxation's first steps, and DFT finished it. No distortion of lower symmetry was looked for, except any that an order of spins or orbitals brings, so the crystal may be unstable against one.", "The hull is built from a list of measured and predicted phases of these elements, in the same method. Most of those were relaxed by a learned potential and then loosely by DFT, which in a few left the potential's cell as it was.", "In our tests the cohesive energies of 22 transition metals missed by 0.4 eV per atom on average, and a compound carries its elements' errors in proportion.", "The states at the Fermi level are averaged over about 0.1 eV.", "Our list of phases has no other structure of this formula, so none was compared."], "caution": "Some of these results are doubtful; see the notes after them.", "values": {"formation_energy_eV_per_atom": -1.168, "energy_above_hull_meV_per_atom": 122, "cohesive_energy_eV_per_atom": 5.31, "band_gap_eV": 0.0, "states_at_fermi_level_per_eV_per_atom": 0.98, "unenhanced_sommerfeld_coefficient_mJ_per_K2_per_mol_of_atoms": 2.3, "density_g_per_cm3": 5.92, "volume_Å3_per_atom": 23.77, "magnetic_order": "ferromagnetic", "kind_of_order_is_decided_in_this_method": false, "dimensions_of_bonding": 3, "is_polar": false, "nearest_neighbours_Å": {"Y–O": 2.37, "La–O": 2.65, "La–Zr": 3.35}, "neighbours": {"La": "2 O at 2.65 Å (180° apart), 4 Zr at 3.35 Å and 8 Y at 3.56 Å", "Y": "2 O at 2.37 Å (180° apart), 4 Y at 3.35 Å, 4 La at 3.56 Å and 4 Zr at 3.56 Å", "Zr": "4 La at 3.35 Å and 8 Y at 3.56 Å [cuboctahedron]", "O": "4 Y at 2.37 Å and 2 La at 2.65 Å [OY₄La₂ octahedron]"}, "lowest_mixture_of_other_formulas": [{"formula": "Y2O3", "space_group": "Ia-3", "share_of_atoms": 0.333, "formation_energy_eV_per_atom": -3.871, "structure_is_from": "the Materials Project"}, {"formula": "Y", "share_of_atoms": 0.267}, {"formula": "La", "share_of_atoms": 0.2}, {"formula": "Zr", "share_of_atoms": 0.2}], "energy_above_that_mixture_meV_per_atom": 122}, "structure": {"cell": {"a": 4.732, "c": 5.307}, "sites": [["La", "1a", 0, 0, 0], ["Y", "2e", 0, 0.5, 0.5], ["Zr", "1c", 0.5, 0.5, 0], ["O", "1b", 0, 0, 0.5]], "relaxed_in": "r²SCAN", "before_relaxation": {"source": "a calculated one from the Alexandria database", "space_group": "P4/mmm", "cell": {"a": 4.77, "c": 5.264}, "sites": [["La", "1a", 0, 0, 0], ["Y", "2e", 0, 0.5, 0.5], ["Zr", "1c", 0.5, 0.5, 0], ["O", "1b", 0, 0, 0.5]]}}, "notes_on_the_results": {"notes": ["Its moments are too faint for the states to be ranked, so the kind of order isn't decided.", "The formation energy is relative to double hcp La, hcp Y (ferromagnetic in r²SCAN, unlike the real metal; the moments lower that metal by about 40 meV per Y atom), ω-Zr (lower in r²SCAN than its usual form) and O₂ molecules.", "DFT often gives a metal weak moments that the real one lacks, so this one's may not be real."]}, "run_times": {"relaxation_and_ground_state": ["The learned potential PET-MAD, first guess at the structure, which DFT may not use (5 atoms): 13 s on 4 vCPUs (Intel Xeon).", "r²SCAN single point, 10 runs (5 atoms): from 6 s (256 k-points, light settings) to 25 s (720 k-points, spin-polarised) on 4 vCPUs (Intel Xeon), summing to 1.9 min.", "r²SCAN single point (10 atoms, 128 k-points, spin-polarised, light settings): 7 s on 16 vCPUs (AMD EPYC).", "r²SCAN relaxation, 2 runs (5 atoms, 320 k-points, spin-polarised, 5 steps): 22 to 23 s each on 4 vCPUs (Intel Xeon).", "r²SCAN single point with band energies (5 atoms, 720 k-points, bands at 193 k-points, spin-polarised): 10 s on 16 vCPUs (AMD EPYC).", "Together these used 16 vCPU-minutes."]}}